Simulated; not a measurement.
{"what": "The passage of one H atom through monolayer h-BN with a single N vacancy.", "series": ["Non-metal atoms through monolayer h-BN with a single N vacancy (the atom changes)", "H atoms through openings in monolayer h-BN (the opening changes)"], "method": "Plane-wave PAW DFT in VASP 6.6.1, with Gaussian smearing of 0.01 eV, and a correction of the energy for the cell's dipole. Structures, and every value that names no other method, are from r²SCAN+rVV10 on Γ alone, at its own lattice constant. Structures, paths and vibrations are on quicker settings (450 eV, coarser grids and softer datasets), and the values under energies are single points at 500 eV. At each minimum and top the next lower total moment was tried too. So was the next higher, if the free guest and the empty sheet have that much, if moments were opposed, or if the gap for turning a spin was under 1.2 eV. Where a low-lying state had two or more unpaired electrons on separate atoms, one start with those opposed was tried as well. The values of HSE06+D3(BJ), rev-vdW-DF2, RPBE+D3(0) are single points at those structures, from r²SCAN+rVV10's lowest spin state and any of another total within 0.4 eV, and not their own minima or saddles. D3 is added by the library dftd3, with no three-body term. The periodic cell is neutral, with one guest, and the sheet free-standing, with no substrate or field. Spin is collinear, with no spin–orbit coupling. Energies are static, with no zero-point or thermal terms, except where they say so.", "search": "The learned potential PET-MAD-S 1.6 proposed the structures: it dropped the atom on up to ten spots of each face (or of one, where they're alike) and put it at 16 random places in the sheet, all within 2.3 Å of the defect's middle, and relaxed 2 ways through, of which 1 had its minima relaxed in DFT. The minima and tops given here were then relaxed in r²SCAN+rVV10, with every atom free and the cell fixed, by our own optimiser. A hop's images were roughly relaxed across it, each with a spring to its proposed place, and its saddle was then converged with no spring. A saddle's order was tested only in the guest's own vibrations. The atom was also dropped into the widest channel in r²SCAN+rVV10 itself, and straight over the potential's best landing if that lay within the sheet and no other drop had reached it. The path is the lowest over all those hops, which may be joined through copies by symmetry. Hops that looked far lower than the highest weren't climbed. No path was tried on which the atom stays behind in place of one of the sheet's, or carries one away, so a lower route may exist.", "lab_check": "This kind missed its only measured barrier: r²SCAN+rVV10 gives 4.2 eV for H through flat graphene, four times the 1.0 eV that one lab infers for it (Sun et al., arXiv:1912.09220), perhaps of another process. H's binding to graphene is within 3% of a value inferred from its lifetime on graphite, and Si's bond in graphene's vacancy within 4% of its imaged length. Six of seven observed sites or moments are right. The exception is H on h-BN, which is seen on B in a thin film, and here rests unbonded. Nothing is checked for the chalcogenides, or for a barrier at a defect.", "known_errors": "The search can miss a lower path or minimum. Two random cases that were searched again, harder and from another seed, gave the same within 1 meV, which is too few to say how often. The cell's size is still untested for atoms. The other functionals are at the main one's lattice constant, so part of their spread is strain. In graphene and h-BN, RPBE gains about 0.8 eV for each Å by which the sheet's bonds lengthen in all, which can be most of a low barrier, and rev-vdW-DF2 a third of that. ", "definitions": "A minimum counts if the guest has pulled none of the sheet's atoms from its place and lies within 3.1 Å of the defect's axis, or else only where no other was found. A landing is the lowest such one that an atom dropped from that side relaxed into, which can lie within the sheet, or any lower one on the paths at over 0.5 Å from the middle on that side, if the way from there has the same top. A barrier is the path's top over that landing, so it leaves out the energy to get away again afterwards. The binding energy is the free atom's and the empty sheet's, less that of the deepest minimum that counts, which needn't lie on the path. A height is over the sheet's middle plane, as that lies about the atom. ", "empty_sheet": {"cell": "B36N35", "lattice_constant_A": 2.498, "faces_are_alike": false, "widest_straight_channel_radius_to_the_nuclei_A": 1.39, "buckling_A": 0.51, "cell_moment_muB": {"r²SCAN+rVV10": 1.0, "HSE06+D3(BJ)": 1.0, "rev-vdW-DF2": 1.0, "RPBE+D3(0)": 1.0}, "gap_between_the_cells_levels_at_Γ_eV": {"r²SCAN+rVV10": 1.53, "HSE06+D3(BJ)": 1.85}, "about": "It was relaxed from the lowest form that an earlier search, in our DFT code, had found from starts near the plain cut. One whose atoms have hopped to other sites could be lower.", "largest_move_as_the_opening_relaxed_A": 0.36}, "free_atom_moment_muB": {"r²SCAN+rVV10": 1.0, "HSE06+D3(BJ)": 1.0, "rev-vdW-DF2": 1.0, "RPBE+D3(0)": 1.0}, "outcome": "In r²SCAN+rVV10 the top lies 2.1 eV under the free atom, so the barrier and any rate are only those of moving between two bound sites, and not of getting free. In r²SCAN+rVV10 the opening holds the atom 4.0 eV more tightly than the perfect sheet's face does, so getting away costs more than passing.", "energies": {"barrier_from_above_eV": {"r²SCAN+rVV10": 1.92, "HSE06+D3(BJ)": 1.84, "rev-vdW-DF2": 1.9, "RPBE+D3(0)": 1.92}, "barrier_from_below_eV": {"r²SCAN+rVV10": 1.92, "HSE06+D3(BJ)": 1.84, "rev-vdW-DF2": 1.9, "RPBE+D3(0)": 1.93}, "binding_energy_eV": {"r²SCAN+rVV10": 4.03, "HSE06+D3(BJ)": 4.08, "rev-vdW-DF2": 4.1, "RPBE+D3(0)": 3.92}, "top_over_the_free_atom_eV": {"r²SCAN+rVV10": -2.11, "HSE06+D3(BJ)": -2.24, "rev-vdW-DF2": -2.2, "RPBE+D3(0)": -2.0}, "deepest_minimum_over_half_a_molecule_of_H₂_eV": {"r²SCAN+rVV10": -1.7, "HSE06+D3(BJ)": -1.82, "rev-vdW-DF2": -1.68, "RPBE+D3(0)": -1.64}, "top_over_half_a_molecule_of_H₂_eV": {"r²SCAN+rVV10": 0.22, "HSE06+D3(BJ)": 0.02, "rev-vdW-DF2": 0.22, "RPBE+D3(0)": 0.28}, "deepest_minimum_over_an_adatom_on_the_perfect_sheet_eV": {"r²SCAN+rVV10": -3.96, "HSE06+D3(BJ)": -4.05, "rev-vdW-DF2": -4.03, "RPBE+D3(0)": -3.88}, "top_over_an_adatom_on_the_perfect_sheet_eV": {"r²SCAN+rVV10": -2.04, "HSE06+D3(BJ)": -2.21, "rev-vdW-DF2": -2.13, "RPBE+D3(0)": -1.95}}, "agreement": {"barrier_from_above": "The 4 functionals span 0.080 eV (4% of r²SCAN+rVV10's value), and agree on the sign.", "binding_energy": "The 4 functionals span 0.18 eV (4% of r²SCAN+rVV10's value), and agree on the sign.", "top_over_the_free_atom": "The 4 functionals span 0.24 eV (11% of r²SCAN+rVV10's value), and agree on the sign."}, "the_guest's_vibrations_per_cm": {"about": "Harmonic, and negative where imaginary. The sheet is held still, so the top's lowest, which is taken as the one along the path, can be real. Those under about 100, or 200 for H, are within the noise.", "at_the_landing_from_above": [824, 1053, 2455], "at_the_top": [-496, 1285, 3131]}, "what_zero_point_energy_would_add_to_the_barrier_eV": 0.01, "rates": {"about": "Passages a second of an atom at the upper landing, by harmonic transition-state theory with no tunnelling: the prefactor times exp(−barrier/kT). The prefactor has only the guest's own vibrations and zero-point energy, with the sheet held still and soft or imaginary modes taken as at least 50 cm⁻¹, so it's rough, by a factor of ten or more. It leaves out getting away on the far side, and the atom's leaving, pairing or etching the sheet by easier ways.", "at_25_C": {"log10_of_the_prefactor_per_s": 12.7, "log10_of_the_rate_per_s": {"r²SCAN+rVV10": -19.8, "HSE06+D3(BJ)": -18.4, "rev-vdW-DF2": -19.4, "RPBE+D3(0)": -19.8}, "spread_in_decades": 1.4}, "at_400_C": {"log10_of_the_prefactor_per_s": 13.0, "log10_of_the_rate_per_s": {"r²SCAN+rVV10": -1.4, "HSE06+D3(BJ)": -0.8, "rev-vdW-DF2": -1.2, "RPBE+D3(0)": -1.4}, "spread_in_decades": 0.6}}, "landing_from_above": {"height_A": 1.47, "nearest_neighbours_A": {"B": [1.2]}, "moment_in_the_guest's_paw_sphere_muB": 0.0, "guest_bader_charge_e": -0.64, "largest_move_of_a_sheet_atom_A": 1.23, "cell_moment_muB": 0, "gap_between_the_cells_levels_at_Γ_eV": {"r²SCAN+rVV10": 4.2, "HSE06+D3(BJ)": 4.95}}, "landing_from_below": {"height_A": -1.47, "nearest_neighbours_A": {"B": [1.2]}, "moment_in_the_guest's_paw_sphere_muB": 0.0, "guest_bader_charge_e": -0.64, "largest_move_of_a_sheet_atom_A": 1.04, "cell_moment_muB": 0, "gap_between_the_cells_levels_at_Γ_eV": {"r²SCAN+rVV10": 4.2, "HSE06+D3(BJ)": 4.95}}, "top_of_the_path": {"height_A": -0.14, "nearest_neighbours_A": {"B": [1.11]}, "moment_in_the_guest's_paw_sphere_muB": 0.0, "guest_bader_charge_e": -0.66, "largest_move_of_a_sheet_atom_A": 0.55, "cell_moment_muB": 0, "gap_between_the_cells_levels_at_Γ_eV": {"r²SCAN+rVV10": 2.74, "HSE06+D3(BJ)": 3.62}, "energy_of_deforming_the_sheet_alone_eV": 1.16}, "path": {"about": "From above to below, in r²SCAN+rVV10 on the quicker settings. Energies count from the landing from above, and the images' include the smearing's entropy. Images are only roughly relaxed, on springs, and can lie a few per cent over a saddle. Of two humps in a hop that mirror each other only one was climbed.", "steps": [{"minimum_eV": 0.0, "height_A": 1.47, "nearest_neighbours_A": {"B": [1.2]}}, {"hop": "climbed", "top_eV": 1.93, "images_height_A": [1.48, 1.29, 1.07, 0.81, 0.55, 0.25, 0.22, -0.14, -0.41, -0.44, -0.63, -0.91, -1.12, -1.29, -1.47], "images_eV": [0.0, 0.07, 0.3, 0.68, 1.16, 1.62, 1.62, 1.93, 1.7, 1.54, 1.16, 0.64, 0.28, 0.07, 0.0], "images_cell_moment_muB": [0.0, 0.0, 0.0, 0.0, 0.0, 0.0, 0.0, 0.0, 0.0, 0.0, 0.0, 0.0, 0.0, 0.0, 0.0]}, {"minimum_eV": 0.0, "height_A": -1.47, "nearest_neighbours_A": {"B": [1.2]}}], "crosses_this_far_from_the_axis_A": 0.7}, "structures": {"about": "Cartesian positions in Å, from r²SCAN+rVV10, of the guest and then of 24 of the sheet's atoms about its way.", "cell": [[14.99, 0.0, 0.0], [-7.495, 12.982, 0.0], [0.0, 0.0, 14.0]], "empty": ["B -1.09 0.70 0.12", "B -2.47 2.87 -0.01", "N -1.21 2.14 -0.03", "B 1.24 -3.60 -0.14", "B 0.00 -1.43 -0.36", "N 1.23 -2.14 -0.18", "B 1.09 0.70 0.12", "N 2.39 0.00 0.15", "B 0.00 2.91 -0.06", "N 1.21 2.14 -0.03", "N 0.00 4.34 -0.09", "B 2.47 -1.44 0.01", "N 3.73 -2.15 0.04", "B 3.68 0.71 0.13", "B 2.47 2.87 -0.01", "N 3.72 2.15 0.08", "N -3.73 -2.15 0.04", "B -3.68 0.71 0.13", "N -2.39 0.00 0.15", "N -3.72 2.15 0.08", "B -1.24 -3.60 -0.14", "N 0.00 -4.33 -0.16", "B -2.47 -1.44 0.01", "N -1.23 -2.14 -0.18"], "landing_from_above": ["H 0.00 -0.80 1.74", "B -1.05 0.75 -0.07", "B -2.48 2.89 -0.09", "N -1.22 2.18 -0.11", "B 1.24 -3.63 0.21", "B 0.00 -1.60 0.86", "N 1.24 -2.21 0.42", "B 1.05 0.75 -0.07", "N 2.34 0.00 0.02", "B 0.00 2.94 -0.12", "N 1.22 2.18 -0.11", "N 0.00 4.37 -0.13", "B 2.43 -1.44 0.18", "N 3.71 -2.15 0.07", "B 3.65 0.71 -0.03", "B 2.48 2.89 -0.09", "N 3.71 2.15 -0.07", "N -3.71 -2.15 0.07", "B -3.65 0.71 -0.03", "N -2.34 0.00 0.02", "N -3.71 2.15 -0.07", "B -1.24 -3.63 0.21", "N 0.00 -4.36 0.19", "B -2.43 -1.44 0.18", "N -1.24 -2.21 0.42"], "landing_from_below": ["H 0.69 0.40 -1.74", "B -1.18 0.53 0.07", "B -2.44 2.81 0.03", "N -1.17 2.02 -0.02", "B 1.21 -3.52 0.03", "B -0.13 -1.28 0.07", "N 1.17 -2.03 -0.02", "B 1.39 0.80 -0.86", "N 2.53 0.03 -0.43", "B 0.03 2.83 -0.18", "N 1.29 2.18 -0.43", "N 0.01 4.28 -0.07", "B 2.47 -1.38 -0.19", "N 3.71 -2.14 -0.07", "B 3.77 0.74 -0.22", "B 2.52 2.89 -0.21", "N 3.78 2.18 -0.20", "N -3.78 -2.18 0.13", "B -3.74 0.70 0.10", "N -2.50 -0.04 0.11", "N -3.72 2.14 0.08", "B -1.26 -3.59 0.10", "N -0.01 -4.29 0.08", "B -2.55 -1.47 0.12", "N -1.28 -2.15 0.11"], "top_of_the_path": ["H 0.58 0.34 -0.05", "B -1.25 0.44 -0.25", "B -2.42 2.78 -0.14", "N -1.16 1.97 -0.10", "B 1.19 -3.49 -0.14", "B -0.25 -1.30 -0.25", "N 1.13 -1.98 -0.10", "B 1.49 0.86 0.32", "N 2.62 0.05 0.46", "B 0.05 2.80 0.15", "N 1.35 2.25 0.46", "N 0.01 4.27 0.11", "B 2.45 -1.36 0.15", "N 3.70 -2.12 0.11", "B 3.85 0.76 0.48", "B 2.59 2.96 0.49", "N 3.83 2.21 0.53", "N -3.83 -2.21 -0.33", "B -3.78 0.69 -0.28", "N -2.58 -0.07 -0.37", "N -3.72 2.13 -0.20", "B -1.29 -3.62 -0.28", "N -0.02 -4.28 -0.21", "B -2.61 -1.50 -0.38", "N -1.35 -2.20 -0.37"]}, "run_times": ["r²SCAN+rVV10 relaxations of the perfect sheet's unit in VASP, at eight lattice constants (2 atoms): 412 s on 8 vCPUs (AMD EPYC).", "r²SCAN+rVV10 relaxation in VASP, with any trials of other spin states, 7 runs (71 to 72 atoms): 1,248 to 6,343 s each on 16 vCPUs (AMD EPYC).", "a search for resting places and paths, by the learned potential PET-MAD-S 1.6 (72 atoms): 179 s on 8 vCPUs (Intel Xeon).", "r²SCAN+rVV10 relaxation of one image across its path, in VASP, 28 runs (72 atoms): 339 to 5,047 s each on 16 vCPUs (AMD EPYC, Intel Xeon).", "r²SCAN+rVV10 search for the lowest crossing of two spin states, in VASP, 2 runs (72 atoms): 4,396 to 6,765 s each on 16 vCPUs (AMD EPYC).", "r²SCAN+rVV10 search for a saddle in VASP, with the guest's vibrations and any trials of other spin states there, 3 runs (72 atoms): 937 to 6,367 s each on 16 vCPUs (AMD EPYC, Intel Xeon).", "single points in VASP, with any trials of other spin states, by r²SCAN+rVV10, rev-vdW-DF2, RPBE+D3(0), 4 runs (71 to 72 atoms): 803 to 1,319 s each on 16 vCPUs (AMD EPYC, Intel Xeon).", "single points in VASP, with any trials of other spin states, by r²SCAN+rVV10, HSE06+D3(BJ), 4 runs (71 to 72 atoms): 409 to 783 s each on 32 vCPUs (AMD EPYC).", "single points in VASP, with any trials of other spin states, by r²SCAN+rVV10 (71 atoms): 617 s on 16 vCPUs (AMD EPYC).", "the guest's vibrations by finite differences, in r²SCAN+rVV10, in VASP (72 atoms): 390 s on 16 vCPUs (AMD EPYC).", "single points in VASP, with any trials of other spin states, by r²SCAN+rVV10, rev-vdW-DF2, RPBE+D3(0), 2 runs (1 to 2 atoms): 171 to 366 s each on 8 vCPUs (AMD EPYC).", "single points in VASP, with any trials of other spin states, by r²SCAN+rVV10, HSE06+D3(BJ), 2 runs (1 to 2 atoms): 130 to 234 s each on 8 vCPUs (AMD EPYC).", "single points in VASP, with any trials of other spin states, by r²SCAN+rVV10 (1 atoms): 94 s on 8 vCPUs (AMD EPYC).", "r²SCAN+rVV10 relaxation in VASP, with any trials of other spin states (2 atoms): 126 s on 8 vCPUs (AMD EPYC)."]}